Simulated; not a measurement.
{"formula": "ScCo2", "space_group": "Fd-3m", "property": "surface energy and work function", "of": {"face": "(1 0 0)", "termination": "half a plane of Co, with Sc at 0.86 Å beneath it as cut"}, "method": {"name": "r²SCAN on a slab", "program": "dft", "known_error": "In our r²SCAN tests on four faces of Fe and Ni, work functions were 0.25 to 1.0 eV too low, and Fe's mean surface energy matched measurement; other magnets' are untested."}, "notes": ["The slab was started in the crystal's magnetic order, and no other was tried at the face.", "The surface stress is rough: in our test on one face of a metal, it went from 0.8 to 1.9 N/m with the mesh and the thickness.", "The moments are sizes, for each element's outermost atoms, however deep those lie. Each is within a sphere whose radius is about 0.4 of its atom's shortest bond, so a change in that bond at the face changes the value by that alone.", "The cut leaves half of one plane on each side, and a face that ends in a whole plane can have very different values.", "The cut breaks 42.0 Sc–Co (2.86 Å), 16.8 Co–Co (2.44 Å) and 8.4 Sc–Sc (2.99 Å) bonds per nm², for the two new faces together.", "The slab is bare and stoichiometric. A learned potential (PET-OMat) chose its cut and starting positions, from which r²SCAN relaxed it. A reconstruction may have been missed, and no other thickness was tried.", "The remaining notes are on the crystal's structure and ground state.", "r²SCAN can give a metal moments that are too large, or that the real one lacks, and can choose the wrong order."], "structure": {"origin_choice": 2, "cell": {"a": 6.897}, "sites": [["Sc", "8a", 0.125, 0.125, 0.125], ["Co", "16d", 0.5, 0.5, 0.5]], "relaxed_in": "r²SCAN", "starting_structure": "a measured one from the Crystallography Open Database", "slab": {"atoms": 36, "thickness_A": 10.3, "surface_cell": {"a": 4.88, "b": 9.75, "gamma": 90.0}}}, "values": {"surface_energy_J_per_m2": 2.12, "work_function_eV": 3.67, "tensile_surface_stress_averaged_over_directions_N_per_m": 2.7, "outer_atoms_move_out_from_slab_middle_A": {"Co": -0.18}, "moment_within_spheres_of_topmost_atoms_μB": {"Co": 1.77, "Sc": 0.45}, "their_moment_within_spheres_in_the_crystal_μB": {"Co": 1.53, "Sc": 0.43}}, "ground_state": {"method": "r²SCAN", "program": "dft", "energy_above_hull_meV_per_atom": 0, "magnetic_order": "ferromagnetic"}, "notes_on_the_results": {"notes": ["Another cut of this face gives 2.19 J/m², as the mean of its two sides.", "Another cut of this face gives 2.19 J/m²."]}, "run_times": {"this_property": ["The learned potential PET-OMat, first guess at the structure, which DFT may not use (6 atoms): 7 s on 4 vCPUs (Intel Xeon).", "The learned potential PET-OMat, screening and relaxations of candidate slabs, 3 runs (at most 96 atoms): from 32 s (1 face) to 98 s (7 faces) on 16 vCPUs (Intel Xeon), summing to 3.0 min.", "r²SCAN relaxation in a fixed cell (18 atoms, 64 k-points, spin-polarised, cell with vacuum, 4 steps): 3.1 min on 4 vCPUs (Intel Xeon Platinum 8488C).", "r²SCAN relaxation in a fixed cell, 6 runs (spin-polarised, cell with vacuum): from 66 s (18 atoms, 64 k-points, 5 steps) to 10 min (60 atoms, 24 k-points, 6 steps) on 16 vCPUs, summing to 25 min.", "r²SCAN relaxation in a fixed cell (30 atoms, 48 k-points, spin-polarised, cell with vacuum, 6 steps): 8 s on one H100 GPU.", "r²SCAN single point, 4 runs (spin-polarised): from 87 s (18 atoms, 144 k-points, cell with vacuum) to 9.1 min (6 atoms, 2,592 k-points) on 4 vCPUs, summing to 14 min.", "r²SCAN single point, 10 runs (spin-polarised): from 39 s (12 atoms, 1,216 k-points) to 10 min (60 atoms, 48 k-points, cell with vacuum) on 16 vCPUs, summing to 30 min.", "r²SCAN single point (30 atoms, 96 k-points, spin-polarised, cell with vacuum): 7 s on one H100 GPU.", "Together these used 17 vCPU-hours and 15 s of an H100.", "These runs were for 8 cuts of its faces together."]}}